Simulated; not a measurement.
{"step": "CH3N* → CH3* + N*", "face": "Pt(111)", "about": "Part of a network of reactions for the thermal atomic layer deposition of Pt on itself. The slab was cut from the crystal at rev-vdW-DF2's lattice (a = 3.954 Å), and is 6.8 Å thick, with its lowest 50% of atoms held. In rev-vdW-DF2's tests of this slab with Cl, CO and an adatom, a finer k-mesh than the energies' moved an energy of adsorption by up to 0.02 eV (1.5%), a wider cell (where the site was the same) by 0.03 eV (1.7%), and more held layers by 0.04 eV (2.7%), where the percentages are of those energies' mean size.", "method": "Plane-wave PAW DFT in our DFT code. rev-vdW-DF2 made the structures and vibrations, from starts that learned potentials proposed, and r²SCAN+rVV10, optB88-vdW and RPBE are single points on those structures. optB88-vdW is close kin to rev-vdW-DF2, so their agreement shows little, and RPBE has no dispersion, so it binds large fragments too weakly. A star marks what is adsorbed. Each fragment is alone in its cell on a clean face, where a film that grows is crowded and rough. Energies are electronic, with no zero-point energy unless they say so. The slab is Pt76, with its lowest 38 atoms held, in a cell of 1.29 nm² by 22.5 Å, with a dipole correction. Its k-mesh is 2×2 shifted for structures and 3×3 shifted for energies, which are extrapolated from a Gaussian smearing of 0.2 eV. Each energy had a search for lower electronic states. rev-vdW-DF2's also tested for a magnet, and the other methods have spin only where it found one. Wavenumbers are with the slab held still, so by the reduced mass the stretch of a bond to one of its atoms is too low, by up to about half where that atom is much the lighter. Reactants and products are each at their lowest found, and apart, from runs that aren't among those timed here. Atoms count as bonded within 1.22 times the sum of their covalent radii plus 0.1 Å, and hollows of different stacking aren't told apart.", "search": "The learned potential PET-MAD began 18 scans and 40 guesses with the bonds half made, and refined the lowest, which it also tried at 24 other places. Another learned potential climbed from 32 copies of the lowest tops. DFT tried 2 of the lowest paths, and a lower one may exist. Moves between sites and conformers are taken to be faster than the step. One calculator jumped between all these structures, which is the likely cause of any warning on its trajectory's energy.", "known_errors": ["Against 15 barriers of small molecules on Ru, Rh, Ir and NiAl, derived from measurements (three are those of functionals that match molecular beams, one of them RPBE), the mean absolute error was 0.41 eV (46% of the mean size) in rev-vdW-DF2, 0.50 (55%) in r²SCAN+rVV10, 0.35 (39%) in optB88-vdW and 0.16 (18%) in RPBE. On average rev-vdW-DF2 put the 7 from the gas 0.56 eV (77%) too low, the 5 splittings on the surface 0.29 eV (31%) too low and the 3 recombinations 0.28 eV (22%) too high. In rev-vdW-DF2, 29 differences between them of over 0.2 eV (0.87 on average) were 58% off, and 86% had the right sign. So rev-vdW-DF2 missed our pass mark (0.2 eV and 25%, with differences under 50% off and 85% right in sign). RPBE met it. Trends between faces are barely tested. No measured case had a halogen, a precursor or a large ligand, or was on Mo or a silicide.", "A random 162 steps were searched again on PET-MAD alone, about three times as hard and from another seed. In rev-vdW-DF2 its top was over 0.1 eV lower (about 14% of a typical barrier) in 24, and that much higher in 11. Only 10 of the lower ones were converged saddles that lead to the products, and those were at most 0.5 eV lower.", "As a test of the program alone, VASP made r²SCAN+rVV10 single points on the same structures for 1099 steps of smaller fragments without spin. Its barriers differed from our DFT code's by a mean 0.004 eV (0.6% of their mean size), and by at most 0.03."], "outcome": "The top is a saddle that was converged on DFT's forces, with a negative curvature along its mode. DFT relaxations from its two sides gave the structures before and after it. Those could stop at 0.05 eV/Å, so either may be a shelf and no true minimum.", "top_above_the_reactants_eV": {"rev-vdW-DF2": 1.77, "r²SCAN+rVV10": 1.8, "optB88-vdW": 1.79, "RPBE": 1.82, "range": "0.05 eV, 3% of their mean size (0.03 eV without RPBE)"}, "reaction_energy_eV": {"rev-vdW-DF2": 0.42, "r²SCAN+rVV10": 0.33, "optB88-vdW": 0.42, "RPBE": 0.4, "range": "0.09 eV, 23% of their mean size (0.09 eV without RPBE)", "signs": "agree"}, "rates": {"about": "By transition-state theory, at kT/h over the highest in free energy of the top and the two sides, with no tunnelling, diffusion or count of equivalent paths. Where two fragments meet, a constant is per site, and is to be multiplied by both coverages. The adsorbate's atoms vibrate harmonically on a rigid slab, with imaginary modes and those under 50 cm⁻¹ raised to that, which understates the entropy of what is loosely bound.", "°C": [200, 300, 400], "forward": {"rev-vdW-DF2_zero_point_change_to_the_top_eV": -0.1, "rev-vdW-DF2_prefactor_over_the_top_at_300_°C_per_s": "1.3e+13", "log10_rate_constant_per_s": {"rev-vdW-DF2": [-4.7, -1.5, 0.7], "r²SCAN+rVV10": [-5.0, -1.8, 0.5], "optB88-vdW": [-5.0, -1.8, 0.5], "RPBE": [-5.3, -2.0, 0.3], "range": [0.6, 0.5, 0.4], "range_without_RPBE": [0.3, 0.3, 0.2]}}, "backward": {"rev-vdW-DF2_zero_point_change_to_the_top_eV": -0.01, "rev-vdW-DF2_prefactor_over_the_top_at_300_°C_per_s": "1.6e+12", "log10_rate_constant_per_s": {"rev-vdW-DF2": [-2.0, 0.5, 2.2], "r²SCAN+rVV10": [-3.3, -0.6, 1.3], "optB88-vdW": [-2.3, 0.2, 2.0], "RPBE": [-2.8, -0.2, 1.7], "range": [1.3, 1.1, 0.9], "range_without_RPBE": [1.3, 1.1, 0.9]}}}, "in_rev-vdW-DF2": {"apart": {"CH3N*": "N to 3 Pt", "CH3*": "C to 1 Pt", "N*": "N to 3 Pt"}, "along_the_path": {"before": {"eV_against_the_top_on_the_structures_mesh": -1.66, "parting_C1–N5_Å": 1.47, "bonded": "N to 3 Pt"}, "top": {"eV_against_the_top_on_the_structures_mesh": 0.0, "parting_C1–N5_Å": 1.94, "bonded": "C to 1 Pt; N to 3 Pt"}, "after": {"eV_against_the_top_on_the_structures_mesh": -1.0, "parting_C1–N5_Å": 2.83, "bonded": "C to 1 Pt; N to 3 Pt"}}, "at_the_top": {"bonds_to_the_slab_Å": {"C1–Pt(s)": [2.34], "N5–Pt(s)": [1.95, 1.96, 1.99]}, "own_bonds_Å": {"C1–H2": 1.11, "C1–H3": 1.09, "C1–H4": 1.09}, "bader_charge_e": -0.4, "bader_charges_e": {"C1": -0.01, "H2": 0.08, "H3": 0.08, "H4": 0.08, "N5": -0.63}, "work_function_eV": {"clean": 5.95, "with_it": 5.43}, "d_band_centre_of_the_bonded_atoms_when_clean_eV": -2.18, "largest_move_of_a_slab_atom_Å": 0.21, "wavenumbers_cm-1": "519i 121 166 295 311 455 528 752 869 1155 1364 1374 2896 3062 3147", "structure_Å": "C1 0.00 0.00 2.43; H2 -0.66 0.89 2.45; H3 0.98 0.23 2.85; H4 -0.50 -0.87 2.85; N5 0.78 -1.05 0.99; Pt(s) -0.30 0.40 0.15; Pt(s) 0.06 -2.62 0.08; Pt(s) 2.49 -0.81 0.08"}}, "run_times": ["a search for a fragment's poses with the learned potential PET-MAD (81 atoms): 240 s on 16 vCPUs (AMD EPYC).", "a search for a step's saddles with the learned potential PET-MAD (81 atoms): 914 s on 16 vCPUs (AMD EPYC).", "rev-vdW-DF2 search for a saddle and its ends in our DFT code, with the learned potential PET-MAD choosing the steps (81 atoms): 1,101 s on 16 vCPUs (Intel Xeon).", "rev-vdW-DF2 relaxation of a slab in our DFT code (76 atoms): 85 s on 16 vCPUs (Intel Xeon).", "rev-vdW-DF2 single point on a slab in our DFT code, with a search for lower electronic states, 3 runs (76 to 81 atoms): 46 to 835 s each on 16 vCPUs (AMD EPYC, Intel Xeon).", "r²SCAN+rVV10 single point on a slab in our DFT code, with a search for lower electronic states, 2 runs (76 to 81 atoms): 208 to 627 s each on 16 vCPUs (AMD EPYC, Intel Xeon).", "optB88-vdW single point on a slab in our DFT code, with a search for lower electronic states, 2 runs (76 to 81 atoms): 71 to 271 s each on 16 vCPUs (AMD EPYC, Intel Xeon).", "RPBE single point on a slab in our DFT code, with a search for lower electronic states, 2 runs (76 to 81 atoms): 78 to 111 s each on 16 vCPUs (AMD EPYC, Intel Xeon).", "searches for saddles and their ends with a learned potential, and not DFT (81 atoms): 5 s on one shared H100.", "rev-vdW-DF2 force constants of an adsorbate by finite differences in our DFT code (81 atoms): 2,171 s on 16 vCPUs (Intel Xeon)."]}